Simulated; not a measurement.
{"reaction": "Hf(NHEt)(NMe2)3 → HfH(NMe2)3 + HN=CHMe", "what": "β-Hydride elimination from NHEt in tris(dimethylamido)(ethylamido)hafnium, in the gas", "ligands": {"NHEt": "ethylamido", "NMe2": "dimethylamido"}, "about": "Each species is calculated as one uncharged molecule in vacuum, in its lowest form found, whatever its form in a real solid, liquid or vapour. Molecules are chosen to fill series, and some have never been made.", "series": ["β-Hydride elimination from NHEt in M(NHEt)(NMe2)3, in the gas", "β-Hydride elimination from X in Hf(NMe2)3X, in the gas"], "method": {"program": "The DFT code, in Gaussian basis sets, with all electrons and scalar relativity (X2C).", "structures": "Shapes, conformers and spins were searched with the learned potential OrbMol-v2. The lowest few of each spin were then relaxed in PBE0-D3(BJ), which also gave the harmonic vibrations. That used x2c-TZVPPall on C and H, and the energies' basis on other atoms.", "energies": "Single points on those structures, each with a search for lower electronic states, in x2c-TZVPPall (quadruple zeta from K on) with added diffuse functions, and with no counterpoise correction. Open shells are unrestricted, and so is a singlet where that lowers it. Each species has the spin that is lowest in ωB97M-V, which is the main method. ωB97M(2) is a double hybrid.", "CCSD(T)": "On restricted Hartree–Fock orbitals, in x2c-TZVPPall, plus MP2's change on going to x2c-QZVPPall with added diffuse functions. Hf to Hg instead have cc-pwCVTZ-PP and cc-pwCVQZ-PP, with core potentials. The valence is correlated, with any shells just under it, and the rest is frozen. It isn't extrapolated to a complete basis.", "thermal_terms": "An ideal gas at 1 bar, of rigid rotors with PBE0-D3(BJ)'s unscaled harmonic vibrations. The entropy of modes under about 100 cm⁻¹ is damped by Grimme's formula. Only one conformer counts, so entropies and free energies of floppy molecules are rough. All the methods share these terms, and the spin–orbit shift.", "charges_and_bond_orders": "Intrinsic charges and spin populations come from the DFT code's own form of intrinsic atomic orbitals, and bond orders are Wiberg–Mayer indices in similar orbitals.", "spin_orbit_coupling": "Its shift is that of self-consistent two-component PBE0, in a triple-zeta basis with spin–orbit core potentials on heavy atoms. A light degenerate radical has its first-order lowering instead, and a free F, Cl or Br atom has its hydride's shift plus that lowering (an atom's from the DFT code's built-in PBE atom)."}, "check_against_measurements": "This kind of step is unchecked, as the check had no such case. On 16 measured enthalpies of reductive elimination (of H2, CH4, SiH4 or a halogen, mostly from groups 13 and 14), ωB97M-V is off by a mean of 11 kJ/mol (3.7%), and passes the marks that were set beforehand.", "check_of_the_search": "Of 139 random reactions that were searched again, with 2.5 times the effort and other random starts, 0 of 263 species and 2 of 32 saddles came out over 4 kJ/mol lower. The largest fall in a barrier was 41 kJ/mol (13%). The reaction enthalpies moved by a mean of 0.1 kJ/mol (0.04%). That leaves out 1 whose repeat hadn't ended.", "products_less_reactants": {"enthalpy_at_298_K_kJ_per_mol": {"ωB97M-V": 177.9, "PBE0-D3(BJ)": 189.0, "r²SCAN-D4": 183.4, "ωB97M(2)": 181.7, "CCSD(T)": 182.4}, "agreement": "The 5 values agree on its sign. They span 11 kJ/mol, or 6% of ωB97M-V's.", "its_parts_kJ_per_mol": {"ωB97M-V electronic energy": 195.7, "spin–orbit shift": -0.1, "PBE0-D3(BJ) zero-point energy": -17.2, "heating to 298 K": -0.4}, "PBE0-D3(BJ)_entropy_at_298_K_J_per_mol_K": 157, "ωB97M-V_Gibbs_energy_at_1_bar_kJ_per_mol": {"298 K": 131, "500 K": 96, "700 K": 61}, "D3(BJ)_dispersion's_part_of_PBE0's_value_kJ_per_mol": 15.2}, "barrier": {"path": "One step, in the reactant's spin, in which a hydrogen moves from the ligand's β carbon to the centre, through a four-membered ring. No other mechanism was searched, and one may be faster.", "search": "It's the lowest found in 40 tries with the learned potential OrbMol-v2, refined in PBE0-D3(BJ). It was followed downhill to both sides in PBE0-D3(BJ) too. ", "check_against_measurements": "This reaction counts as unchecked, as the check had too few cases like it. A check on 9 measured activation energies (of β-hydride elimination from alkyls of B, Al and Ga, and of the decay of SiH4, Si2H6 and GeH4) missed its marks, as only 5 gave a saddle in PBE0. With ωB97M-V added for such saddles, 9 of the same cases give one, and ωB97M-V is off by a mean of 10 kJ/mol (6.3%), and most on Si2H6, whose saddle lies under its products. Its changes between like molecules are 83% off, and too few are clear for a verdict.", "notes": ["In enthalpy the saddle lies below the separate products, so parting those takes more than this barrier."], "from_the_separate_reactants_to_the_saddle_without_tunnelling": {"enthalpy_at_298_K_kJ_per_mol": {"ωB97M-V": 153.4, "PBE0-D3(BJ)": 163.2, "r²SCAN-D4": 154.3, "ωB97M(2)": 156.3, "CCSD(T)": 158.8}, "agreement": "The 5 values agree on its sign. They span 10 kJ/mol, or 6% of ωB97M-V's.", "its_parts_kJ_per_mol": {"ωB97M-V electronic energy": 167.7, "spin–orbit shift": 0.2, "PBE0-D3(BJ) zero-point energy": -11.6, "heating to 298 K": -2.9}, "PBE0-D3(BJ)_entropy_at_298_K_J_per_mol_K": -26, "ωB97M-V_Gibbs_energy_at_1_bar_kJ_per_mol": {"298 K": 161, "500 K": 164, "700 K": 166}, "D3(BJ)_dispersion's_part_of_PBE0's_value_kJ_per_mol": -3.1}, "saddle_in_PBE0-D3(BJ)": {"imaginary_wavenumber_cm⁻¹": 103, "breaking": [{"bond": "C–H", "length_Å": 2.151, "order": 0.12}, {"bond": "Hf–N", "length_Å": 2.348, "order": 0.37}], "forming": [{"bond": "Hf–H", "length_Å": 1.934, "order": 0.59}], "moving_hydrogen's_intrinsic_charge_e": -0.37, "centre's_intrinsic_charge_e": 1.31, "atoms_Å": "Hf 0.000 0.000 0.000; C 0.590 -3.340 -2.105; C 0.362 -1.875 -2.045; N -0.761 -1.284 -1.813; H 0.640 -3.645 -3.156; H -0.211 -3.894 -1.615; H 1.543 -3.592 -1.641; H 1.273 -1.449 -0.143; H 1.182 -1.245 -2.386; H -1.485 -1.943 -1.539; C 2.139 -0.153 2.426; N 1.051 0.425 1.691; C 0.562 1.634 2.313; H 1.844 -0.409 3.456; H 2.992 0.539 2.505; H 2.483 -1.061 1.933; H 1.340 2.409 2.382; H -0.270 2.068 1.741; H 0.186 1.451 3.331; C -2.183 -0.659 2.113; N -1.898 -0.280 0.751; C -3.112 -0.035 0.016; H -1.258 -0.819 2.671; H -2.770 -1.588 2.165; H -2.764 0.115 2.639; H -2.899 0.271 -1.012; H -3.717 0.761 0.476; H -3.753 -0.930 -0.033; C -0.474 2.031 -2.298; N 0.369 1.610 -1.207; C 1.450 2.544 -0.999; H -0.922 3.018 -2.111; H 0.093 2.109 -3.238; H -1.282 1.317 -2.468; H 1.078 3.555 -0.775; H 2.083 2.225 -0.169; H 2.085 2.628 -1.893"}}, "rates": {"method": "Transition-state theory for this one path, with no tunnelling or recrossing. It's capped where the step or its reverse would outrun the collisions of hard spheres 5 Å across. It's the forward rate alone, in the high-pressure limit, so a small molecule at a reactor's pressure can be far slower, and a surface far faster. The rates aren't checked against measurements, and an error of 10 kJ/mol changes one 8-fold at 300 °C. The methods share their entropies, whose error can be tenfold too, and isn't in the spread.", "200 °C": {"log10_of_the_rate_per_s": {"ωB97M-V": -5.1, "PBE0-D3(BJ)": -6.2, "r²SCAN-D4": -5.2, "ωB97M(2)": -5.4, "CCSD(T)": -5.7}, "spread_across_methods_in_powers_of_ten": 1.1, "in_ωB97M-V": {"set_by": "the saddle", "ΔH_kJ_per_mol": 153, "log10_of_the_prefactor_of_exp(−ΔH/RT)_per_s": 11.8}}, "300 °C": {"log10_of_the_rate_per_s": {"ωB97M-V": -1.9, "PBE0-D3(BJ)": -2.8, "r²SCAN-D4": -2.0, "ωB97M(2)": -2.2, "CCSD(T)": -2.4}, "spread_across_methods_in_powers_of_ten": 0.9, "in_ωB97M-V": {"set_by": "the saddle", "ΔH_kJ_per_mol": 153, "log10_of_the_prefactor_of_exp(−ΔH/RT)_per_s": 12.0}}, "400 °C": {"log10_of_the_rate_per_s": {"ωB97M-V": 0.3, "PBE0-D3(BJ)": -0.5, "r²SCAN-D4": 0.2, "ωB97M(2)": 0.0, "CCSD(T)": -0.1}, "spread_across_methods_in_powers_of_ten": 0.8, "in_ωB97M-V": {"set_by": "the saddle", "ΔH_kJ_per_mol": 152, "log10_of_the_prefactor_of_exp(−ΔH/RT)_per_s": 12.1}}}, "species": [{"species": "Hf(NHEt)(NMe2)3", "name": "tris(dimethylamido)(ethylamido)hafnium", "formula": "C8H24HfN4", "spin": "singlet", "starts_relaxed": {"by the learned potential": 40, "by DFT, until clearly higher": 2}, "in_PBE0-D3(BJ)": {"bonds_to_the_centre": [{"ligand": "NHEt", "count": 1, "distances_Å": {"Hf–N": 2.044}, "bond_order": 0.96, "relaxed_force_constant_N_per_m": 289, "ligand's_intrinsic_charge_e": -0.37}, {"ligand": "NMe2", "count": 3, "distances_Å": {"Hf–N": 2.037}, "bond_order": 0.95, "relaxed_force_constant_N_per_m": 301, "ligand's_intrinsic_charge_e": -0.34}], "angles_degrees": {"N–Hf–N": [107, 108, 110, 111]}, "centre's_charge_e": {"intrinsic": 1.38, "Bader": 2.45}, "dipole_moment_D": 0.46, "highest_filled_level_eV": -5.83, "orbital_gap_eV": 5.53, "zero_point_energy_kJ_per_mol": 853.6, "entropy_at_298_K_J_per_mol_K": 635, "strongest_harmonic_infrared_bands_[cm⁻¹,km/mol]": [[532, 122], [989, 360], [1214, 136], [2963, 663], [2996, 305]], "atoms_Å": "Hf 0.000 0.000 0.000; C 0.153 -3.742 -1.858; C 0.875 -2.875 -0.840; N 0.839 -1.462 -1.157; H 0.604 -3.630 -2.847; H -0.897 -3.452 -1.933; H 0.203 -4.800 -1.585; H 0.406 -3.022 0.141; H 1.908 -3.233 -0.730; H 1.260 -1.288 -2.060; C 1.883 -0.649 2.324; N 1.138 0.381 1.646; C 1.360 1.679 2.229; H 1.596 -0.731 3.383; H 2.967 -0.461 2.295; H 1.713 -1.626 1.862; H 2.423 1.963 2.207; H 0.800 2.448 1.690; H 1.041 1.713 3.281; C -2.314 -0.765 1.999; N -1.799 -0.681 0.657; C -2.725 -1.210 -0.314; H -1.589 -0.368 2.712; H -2.536 -1.804 2.287; H -3.247 -0.194 2.113; H -2.308 -1.155 -1.326; H -3.675 -0.655 -0.321; H -2.967 -2.266 -0.120; C -1.418 2.414 -1.498; N -0.243 1.702 -1.077; C 0.979 2.337 -1.509; H -1.440 3.438 -1.098; H -1.478 2.494 -2.593; H -2.319 1.904 -1.151; H 1.075 3.359 -1.113; H 1.857 1.778 -1.160; H 1.050 2.399 -2.604"}}, {"species": "HfH(NMe2)3", "name": "tris(dimethylamido)hydridohafnium", "formula": "C6H19HfN3", "spin": "singlet", "starts_relaxed": {"by the learned potential": 32, "by DFT, until clearly higher": 1}, "in_PBE0-D3(BJ)": {"bonds_to_the_centre": [{"ligand": "H", "count": 1, "distances_Å": {"Hf–H": 1.872}, "bond_order": 0.78, "relaxed_force_constant_N_per_m": 151, "ligand's_intrinsic_charge_e": -0.39}, {"ligand": "NMe2", "count": 3, "distances_Å": {"Hf–N": 2.015}, "bond_order": 1.02, "relaxed_force_constant_N_per_m": 317, "ligand's_intrinsic_charge_e": -0.29}], "angles_degrees": {"H–Hf–N": [107, 108], "N–Hf–N": [111, 112]}, "centre's_charge_e": {"intrinsic": 1.27, "Bader": 2.35}, "dipole_moment_D": 2.06, "highest_filled_level_eV": -6.21, "orbital_gap_eV": 5.93, "zero_point_energy_kJ_per_mol": 656.1, "entropy_at_298_K_J_per_mol_K": 531, "strongest_harmonic_infrared_bands_[cm⁻¹,km/mol]": [[561, 232], [981, 352], [1633, 328], [2972, 527], [3013, 228]], "atoms_Å": "Hf 0.000 0.000 0.000; H -0.229 1.854 0.106; C -0.241 -0.043 -2.903; N 0.678 -0.415 -1.851; C 1.890 -1.005 -2.351; H 0.199 0.689 -3.593; H -0.562 -0.912 -3.495; H -1.146 0.421 -2.488; H 2.434 -0.319 -3.015; H 2.555 -1.274 -1.528; H 1.687 -1.920 -2.926; C 2.643 0.070 1.224; N 1.340 -0.526 1.411; C 1.273 -1.369 2.574; H 3.426 -0.688 1.081; H 2.934 0.696 2.078; H 2.654 0.721 0.340; H 0.275 -1.800 2.680; H 1.499 -0.811 3.494; H 1.990 -2.200 2.515; C -2.663 -1.676 -0.461; N -1.797 -0.849 0.334; C -2.336 -0.572 1.646; H -3.644 -1.207 -0.619; H -2.843 -2.650 0.015; H -2.220 -1.865 -1.441; H -1.659 0.076 2.220; H -3.300 -0.049 1.592; H -2.484 -1.489 2.233"}}, {"species": "HN=CHMe", "name": "ethanimine", "formula": "C2H5N", "smiles": "CC=N", "spin": "singlet"}], "run_times": ["search over shapes, conformers and spins, with the learned potential OrbMol-v2, 3 runs (8 to 37 atoms): 26 to 589 s each on 4 vCPUs (AMD EPYC).", "PBE0-D3(BJ) relaxations and vibrations, in the DFT code, 2 runs (29 to 37 atoms): 204 to 965 s each on 16 vCPUs (AMD EPYC).", "single points in four functionals, with PBE0's charges and bond orders, in the DFT code, 3 runs (29 to 37 atoms): 120 to 342 s each on 16 vCPUs (AMD EPYC).", "PBE0-D3(BJ) relaxations and vibrations, in the DFT code (8 atoms): 80 s on 4 vCPUs (AMD EPYC).", "single points in four functionals, with PBE0's charges and bond orders, in the DFT code (8 atoms): 29 s on 4 vCPUs (AMD EPYC).", "PBE0 single points without and with spin–orbit coupling, in the DFT code, 2 runs (37 atoms): 31 to 47 s each on 16 vCPUs (AMD EPYC).", "CCSD(T) in a triple-zeta basis, and MP2 in a quadruple-zeta one, in the DFT code, 3 runs (29 to 37 atoms): 48 to 90 s each on one H200.", "PBE0 single points without and with spin–orbit coupling, in the DFT code (29 atoms): 20 s on 8 vCPUs (AMD EPYC).", "PBE0 single points without and with spin–orbit coupling, in the DFT code (8 atoms): 8 s on 4 vCPUs (AMD EPYC).", "CCSD(T) in a triple-zeta basis, and MP2 in a quadruple-zeta one, in the DFT code (8 atoms): 14 s on 8 vCPUs (AMD EPYC).", "search for the saddle point, with the learned potential OrbMol-v2 (37 atoms): 2,296 s on 4 vCPUs (AMD EPYC).", "PBE0-D3(BJ) saddle search and vibrations, in the DFT code (37 atoms): 1,804 s on 16 vCPUs (AMD EPYC)."]}